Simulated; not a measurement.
{"formula": "Na3SiSe4", "space_group": "P2_1/c", "property": "point defect", "of": {"defect": "Sb on Se's site", "site": ["Se", "4e", 0.4791, 0.1512, 0.2202]}, "method": {"name": "r²SCAN+rVV10 supercell at one k-point, searched from several starting structures in PBEsol, corrected for its size, and set against HSE06's band edges", "program": "VASP 6.6.1, with our DFT code for the band edges and the permittivity, and pydefect 0.10.1 for the correction", "known_error": "Twenty-four acceptors' levels were 0.26 eV from measured ones on average, and mostly too deep; formation energies were 0.5 eV off for Schottky and Frenkel pairs, nearly all in halides, and a like calculation of neutral oxygen vacancies was 0.8 eV off."}, "notes": ["The remaining notes are on the crystal's structure and ground state.", "The gap in r²SCAN+rVV10 is typically 20 to 30% too narrow, by our tests."], "caution": "Some of these results are doubtful; see the notes after them.", "structure": {"cell": {"a": 7.256, "b": 16.859, "c": 13.624, "beta": 98.96}, "sites": [["Na", "4e", 0.0137, 0.202, 0.2848], ["Na", "4e", 0.0537, 0.5505, 0.7185], ["Na", "4e", 0.2468, 0.0659, 0.5004], ["Na", "4e", 0.2972, 0.6703, 0.9913], ["Na", "4e", 0.4278, 0.6118, 0.4788], ["Na", "4e", 0.4272, 0.1727, 0.7675], ["Si", "4e", 0.1128, 0.2243, 0.0277], ["Si", "4e", 0.3923, 0.5265, 0.231], ["Se", "4e", 0.058, 0.1812, 0.6365], ["Se", "4e", 0.1403, 0.6808, 0.5753], ["Se", "4e", 0.139, 0.5662, 0.1266], ["Se", "4e", 0.1975, 0.1077, 0.1177], ["Se", "4e", 0.3233, 0.0323, 0.8674], ["Se", "4e", 0.3362, 0.2341, 0.4431], ["Se", "4e", 0.4072, 0.5431, 0.8469], ["Se", "4e", 0.4791, 0.1512, 0.2202]], "relaxed_in": "r²SCAN+rVV10", "starting_structure": "a calculated one from the Materials Project"}, "values": {"host_band_gap_eV": 2.73, "stable_charges": [1, 0, -1], "transition_levels": [{"charges": "+1/0", "above_valence_band_eV": 0.85, "below_conduction_band_eV": 1.88}, {"charges": "0/-1", "above_valence_band_eV": 1.65, "below_conduction_band_eV": 1.08}], "formation_energy_with_fermi_level_at_valence_band_top_eV": {"+1": 1.29, "0": 2.14, "-1": 3.79}, "formation_energy_with_fermi_level_in_mid_gap_eV": 2.14, "growth_for_these_energies": {"favours_the_defect": "most", "chemical_potentials_from_elements_at_0_K_eV": {"Sb": -0.92, "Se": 0.0}, "in_equilibrium_with": ["elemental Se", "solid Na₄SiSe₄ (structure by analogy)", "solid Na₂SiSe₃ (structure by analogy)", "solid NaSbSe₂ (structure by analogy)"]}, "unpaired_electrons": {"+1": 0, "0": 1, "-1": 0}, "capture_of_a_carrier": {"charge_before": -1, "captures": "hole", "zero_phonon_line_eV": 1.65, "relaxation_energy_eV": 0.49, "mean_phonon_energy_meV": 28, "huang_rhys_factor": 17.6, "classical_barrier_to_nonradiative_capture_eV": 0.69, "emission_peak_if_radiative_eV": 1.16, "emission_width_at_300_K_eV": 0.39}}, "ground_state": {"method": "r²SCAN+rVV10", "program": "our DFT code", "energy_above_hull_meV_per_atom": 1, "magnetic_order": "none"}, "notes_on_the_results": {"notes": ["Charges from +1 to −1 were calculated, in a supercell of 128 atoms whose images lie 14.4 Å apart. There, at one mean-value k-point, away from Γ, VASP relaxed eleven defect structures with PBEsol, and then, with r²SCAN+rVV10, the best at each charge that the defect held. A relaxation stops, often at its first step in the second functional, once it is predicted to gain under 4 meV more in the first or 8 meV in the second, and that gain is counted. One that runs out of steps may have up to 50 meV left. The size correction (after Kumagai and Oba) uses a static permittivity of 8.1 to 8.5 by axis. Of three sites it is on the one that is lowest at a charge of −1, by 0.82 and 1.56 eV in PBEsol. Its other charges were started only there, and on another site its levels may differ. Of the eight sites that Se has, only three were calculated.", "Aligned by the mean electrostatic potential, HSE06's valence-band top lies 0.35 eV below r²SCAN+rVV10's, and its conduction-band bottom 0.35 eV above r²SCAN+rVV10's, whose gap is 2.04 eV with the supercell's settings. Unless it is said below, a deep level stays put while those edges move, so its depth changes by that edge's shift.", "At a charge of −1, it has 1 Si at 2.52 Å, 1 Se at 2.66 Å and 2 Na at 3.03 to 3.06 Å, where Se had 1 Si at 2.35 Å, 1 Se at 2.40 Å and 2 Na at 2.97 to 3.07 Å, and lies 0.4 Å off the site. At a charge of 0, with one unpaired electron and 61% of the atoms' spin on one Sb, it has 1 Si at 2.56 Å, 1 Se at 2.58 Å and 1 Na at 3.08 Å, where Se had 1 Si at 2.35 Å, 1 Se at 2.40 Å and 1 Na at 3.07 Å. At a charge of +1, it has 2 Se at 2.55 to 2.77 Å, 1 Si at 2.59 Å and 1 Na at 3.07 Å, where Se had 1 Si at 2.35 Å, 1 Se at 2.40 Å and 1 Na at 3.07 Å, and lies 0.5 Å off the site.", "At a charge of −1 the defect can capture a hole from the valence-band top, which frees 1.65 eV. The atoms then move, by 6.6 amu^½ Å in mass-weighted distance, and give 0.49 eV to phonons, so the emission peaks at 1.16 eV. Of that relaxation, 0.15 eV is the correction for the cell's size, mostly for the ions' polarisation beyond it. The motion and its forces are only those within the cell. By the forces that set off that motion, the phonons' mean energy is 28 meV, and so the Huang–Rhys factor is 18. That makes the band 0.28 eV wide at half its height in the cold, and 0.39 eV at 300 K. The two states' parabolas cross 0.69 eV up, which is the classical barrier to capture without light. Any error in HSE06's gap passes into these energies. Stiff modes rule the phonons' mean energy, so the Huang–Rhys factor is a lower bound. The hole is taken from its band's edge, though by this method it first traps itself in this crystal, by 0.31 eV, which would lower the zero-phonon line by as much. In our tests in GaN, this method's emission peaks were 0.15 to 0.9 eV too low.", "By this method, the last electron at a charge of −1 is bound hardly more deeply, if at all, than one that traps itself in the perfect crystal, which gains 1.06 eV with its self-interaction avoided. So it may belong or pass to the host, and that charge may not be stable. Only the nearest neighbours are listed, so longer bonds may be left out. HSE06 often makes so wide a gap too narrow, by a few tenths of an eV or, in the widest, by over 2 eV, so levels may lie further from one edge or both than is given, and one just inside the true gap may be missed. The edges' error also passes into the formation energies of charged states, and of those with a shallow or localised carrier."]}, "run_times": {"this_property": ["Our DFT code, r²SCAN single point, 2 runs (64 atoms): 12 s (8 k-points) and 80 s (36 k-points) on 16 vCPUs.", "Our DFT code, r²SCAN single point with band energies, 3 runs (64 atoms): from 56 s (16 k-points, bands at 4 k-points) to 1.8 min (8 k-points, bands at 34 k-points) on 16 vCPUs (Intel Xeon), summing to 4.2 min.", "Our DFT code, HSE06 single point with band energies (64 atoms, 3 k-points, bands at 2 k-points): 11 min on 32 vCPUs (Intel Xeon).", "Our DFT code, r²SCAN DFPT Γ-point phonons, permittivity and Born charges with their ground state (64 atoms, 12 k-points, further k-points of its own for the field's response): 11 min on 16 vCPUs (AMD EPYC).", "pydefect, finite-size charge corrections, 11 runs: 2 to 4 s each on 4 vCPUs, summing to 26 s.", "Its runs, timed or not, include those on the perfect crystal, and any on an element, but not those behind its hull of competing phases."]}}